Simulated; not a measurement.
{"formula": "TiTa2V2B6", "space_group": "Cmmm", "property": "plasma frequency and Fermi velocity", "method": {"name": "r²SCAN", "program": "The DFT code and BoltzTraP2 26.3.1", "known_error": "In our tests on 28 metals, its plasma frequencies missed the measured ones by 13% in the median and were mostly too high, most of all in the magnets Fe and FeSn, at 1.7 and 2.6 times the measured."}, "notes": ["BoltzTraP2 interpolated the bands from 2397 irreducible k-points. The sums over the Fermi surface are at 300 K, without spin–orbit coupling. The plasma frequency is Drude's, unscreened. All electrons are taken to have one mean free path λ, which isn't calculated. Correlations that make electrons heavier are left out."], "values": {"plasma_frequency_eV": 3.49, "rms_fermi_velocity_1e5_m_per_s": 4.72, "resistivity_times_mean_free_path_1e-16_ohm_m2": 20.3, "lowest_plasma_frequency_eV": 3.24, "highest_plasma_frequency_eV": 3.69, "resistivity_times_mean_free_path_along_best_axis_1e-16_ohm_m2": 17.5, "resistivity_times_mean_free_path_along_worst_axis_1e-16_ohm_m2": 24.0}, "structure": {"cell": {"a": 3.056, "b": 22.009, "c": 3.177}, "sites": [["Ti", "2a", 0, 0, 0], ["Ta", "4j", 0, 0.1912, 0.5], ["V", "4i", 0, 0.3877, 0], ["B", "4i", 0, 0.2731, 0], ["B", "4j", 0, 0.0822, 0.5], ["B", "4j", 0, 0.4601, 0.5]], "relaxed_in": "r²SCAN", "starting_structure": "a calculated one from the Open Quantum Materials Database"}, "ground_state": {"method": "r²SCAN", "program": "dft", "energy_above_hull_meV_per_atom": 31, "magnetic_order": "none"}, "notes_on_the_results": {"notes": ["The plasma frequency is 3.69 eV along a, 3.53 along b and 3.24 along c, with a root mean square of 3.49. On their own k-mesh, these sums have 0.20 states per eV and atom at the Fermi level.", "The resistivity times λ is 17.5 × 10⁻¹⁶ Ω m² along a, 20.5 along b and 24.0 along c, with a harmonic mean of 20.3."]}, "run_times": {"this_property": ["r²SCAN single point with band energies, 8 runs (11 atoms, 540 k-points): from 7 s (bands at 320 k-points) to 15 s (bands at 1,198 k-points) on 16 vCPUs (AMD EPYC), summing to 76 s.", "BoltzTraP2, band interpolation and Boltzmann transport, 4 runs (11 atoms, 6 bands): from 4 s (144 irreducible k-points) to 30 s (2,397 irreducible k-points) on 4 vCPUs (Intel Xeon), summing to 48 s.", "Together these used 23 vCPU-minutes."]}}